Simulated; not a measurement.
{"material": "amorphous SiO₂/largely crystalline HfO₂ with an oxide layer of 75% Zr and 25% La", "family": "dipole layers between amorphous silica and largely crystalline hafnia", "design": {"dopant": "La", "codopant": "Zr", "share": 75}, "added_cations_1e14_per_cm2": {"La": 1.81, "Zr": 5.44}, "method": "Learned potentials made this structure. NEP89 quenched the two films, and PET-MAD relaxed them, and then, with every mass set to 25 u, melted the middle of the stack at 5000 K, held it at 3200 K for 4.5 ps, cooled it to 1400 K in 9 ps and then to 100 K, and relaxed it. r²SCAN at 500 eV (PAW, Γ point, dipole correction) then relaxed it for up to 12 steps, towards 0.12 eV/Å. Atoms tagged 0 stayed where the potentials put them, and those tagged 2 moved as one body. The undoped stacks' and crystalline oxides' values were calculated beforehand in the DFT code, with the same PAW files. A threshold shift is the vacuum step of a blank, which is the same stack with a layer of HfO₂, less this stack's.", "check_against_measurements": "This method missed its check: for six elements, differences between mean shifts were 0.32 V off, where 0.25 was allowed and predicting no change gives 0.44. That supports a large change's direction, and not its size. The other quantities are unchecked. No measured shift was compared for Zr.", "limits": "There is no silicon channel, gate metal or fixed charge, and the layer was put at the interface by hand. The potentials have no explicit long-range electrostatics. PET-MAD's energies favour large dipoles more than r²SCAN's do, so it probably exaggerates differences between layers. The slab's free faces can set its gap. The melt's height is fixed by an assumed volume for each oxide, which the added thickness mostly repeats.", "note": "This is one small glass. Its step scatters from glass to glass by 0.6 to 1.2 V, depending on the layer, so only the mean of many is a prediction. A state's shares are as the DFT code divides it among the atoms, and another division would give other shares.", "zero_of_the_shifts": "The blank only adds HfO₂ to HfO₂, which should shift nothing, yet its vacuum step lies 0.26 ± 0.05 V from that of the stack with no layer, for an unknown cause. So the zero of these shifts is unsure by about that much, and those from the blank were mostly more negative than the measured ones. This layer's mean shift is negative from the blank and positive from the stack with no layer, so the calculation doesn't show which way it moves a threshold.", "threshold_shift_of_all_cells_V": {"mean": -0.254, "standard_error": 0.067, "cells": 128, "mean_from_the_stack_with_no_layer": 0.01}, "r2SCAN": {"vacuum_step_hafnia_less_silica_eV": -1.112, "slab_gap_eV": 4.076, "highest_filled_state_shares": {"O": 0.95, "Si": 0.0, "Hf": 0.05, "Zr": 0.0, "La": 0.0}, "lowest_empty_state_shares": {"O": 0.36, "Si": 0.0, "Hf": 0.17, "Zr": 0.43, "La": 0.04}, "threshold_shift_V": -0.239, "largest_force_left_eV_per_angstrom": 0.118, "dopants": {"La": {"effective_coordination_number": 4.62, "oxygen_bond_angstrom": 2.393, "share_of_its_oxygens_on_Si": 0.3, "share_of_its_oxygens_on_Hf": 0.6}, "Zr": {"effective_coordination_number": 5.58, "oxygen_bond_angstrom": 2.123, "share_of_its_oxygens_on_Si": 0.21, "share_of_its_oxygens_on_Hf": 0.62}}, "Si_O_Si_bridges": 44, "oxygens_on_one_Si": 8, "O_O_bonds": 0}, "structure_from_the_learned_potentials": {"cell_angstrom": [10.5, 10.5, 29.0], "elements": "O O O O Si O O Si O Si O Si O O O O O Si Si O O Si Si Si O Si O O O Si O O O Si Si O O O Si O Si O O Si O Si O O Si O O O O O Si O O O O O O Si O Si Si O O O Si O O Si O O Hf O O O O O Hf O Hf Hf O O O Hf Hf O Hf Hf O O Hf Hf O O O O O O O O O Hf O O Hf Hf O O O O O O O Hf O O O Hf Hf Hf O Hf Hf O O O Hf O O O Hf O O O Hf O Hf O Hf O O O Zr O O Zr Zr Zr O O O O La Zr Zr O O O La O O O O", "tags": "11101010110011101010101001111111010100000111000000000001100111001111000111221212221211212222211111112212122121221211212111211122221221122111212211111111111111111111111", "positions_angstrom": [[3.598, 5.298, 11.738], [7.788, 8.323, 9.707], [7.213, 1.964, 12.686], [5.884, 2.443, 5.551], [0.279, 2.781, 10.985], [0.564, 1.267, 5.466], [4.817, 9.318, 15.733], [8.22, 1.629, 8.351], [0.858, 6.64, 9.502], [4.316, 5.15, 10.328], [4.979, 0.571, 7.316], [3.121, 4.092, 7.734], [6.757, 8.221, 12.146], [0.796, 9.274, 9.93], [1.404, 8.151, 12.231], [8.508, 2.124, 5.311], [8.026, 10.416, 11.29], [9.2, 8.319, 5.928], [1.5, 8.067, 9.071], [8.0, 7.351, 5.322], [4.6, 9.899, 13.073], [5.835, 0.018, 8.569], [7.958, 8.798, 11.25], [1.862, 1.843, 8.828], [3.276, 1.653, 5.682], [4.468, 7.721, 9.114], [8.225, 2.07, 9.915], [3.27, 4.941, 9.096], [0.004, 4.177, 10.243], [10.482, 7.495, 12.69], [5.604, 1.052, 9.823], [10.337, 6.049, 11.92], [7.012, 6.582, 7.599], [10.246, 5.772, 10.293], [3.934, 6.487, 6.22], [3.012, 8.114, 9.671], [9.583, 1.3, 7.548], [5.411, 6.386, 5.526], [4.66, 1.943, 6.5], [0.157, 7.94, 5.279], [6.974, 6.236, 5.998], [0.413, 0.016, 12.422], [3.19, 2.021, 9.704], [8.17, 1.507, 11.459], [1.915, 0.639, 7.736], [9.534, 1.0, 5.944], [1.792, 3.168, 7.866], [2.84, 7.321, 5.361], [8.152, 7.243, 8.559], [7.395, 0.229, 8.163], [2.162, 9.77, 5.475], [4.149, 7.168, 7.662], [7.429, 4.682, 5.679], [3.195, 5.057, 6.446], [1.643, 8.293, 5.858], [4.365, 1.883, 11.972], [5.149, 6.526, 9.991], [9.048, 9.944, 5.677], [7.467, 2.858, 7.593], [8.869, 6.062, 9.464], [5.188, 3.73, 10.344], [3.63, 0.524, 12.557], [4.41, 3.12, 7.59], [1.981, 0.748, 6.091], [4.636, 2.205, 10.378], [0.603, 1.714, 9.81], [5.385, 9.046, 8.992], [1.467, 2.741, 12.06], [7.337, 3.072, 5.985], [9.196, 7.953, 7.531], [1.437, 8.235, 7.455], [1.309, 9.59, 11.46], [3.885, 8.689, 20.086], [0.418, 8.484, 20.066], [2.2, 0.461, 23.293], [0.448, 6.859, 23.718], [0.213, 5.806, 16.477], [2.204, 9.707, 21.709], [6.214, 0.227, 18.439], [5.701, 9.715, 21.706], [9.199, 0.462, 23.291], [5.701, 7.188, 21.906], [9.257, 9.154, 19.159], [5.7, 0.464, 23.29], [7.505, 3.07, 20.153], [8.317, 8.496, 17.439], [5.7, 1.938, 21.9], [6.789, 9.508, 16.63], [7.451, 8.301, 22.189], [7.451, 4.419, 23.662], [5.7, 5.714, 23.294], [0.452, 3.047, 22.191], [3.952, 4.418, 23.666], [0.518, 3.254, 20.037], [5.988, 8.772, 13.858], [7.523, 1.974, 18.462], [5.855, 3.162, 18.143], [5.725, 8.144, 17.939], [2.276, 7.247, 18.314], [0.08, 5.869, 19.486], [0.45, 4.417, 23.663], [9.201, 7.183, 21.897], [8.777, 3.43, 17.89], [7.454, 6.861, 23.716], [7.523, 8.518, 20.073], [7.451, 3.051, 22.189], [2.2, 7.18, 21.903], [2.591, 7.438, 15.61], [3.949, 8.299, 22.193], [9.225, 4.463, 19.591], [7.451, 9.669, 23.664], [0.449, 9.666, 23.66], [5.159, 1.618, 15.346], [2.2, 1.93, 21.902], [3.163, 9.547, 17.522], [4.118, 5.902, 19.769], [3.948, 6.86, 23.721], [5.552, 4.602, 19.619], [9.202, 1.933, 21.902], [9.15, 0.59, 18.781], [3.881, 3.119, 20.054], [2.082, 5.662, 19.682], [3.95, 3.05, 22.191], [1.324, 4.153, 16.321], [5.097, 5.591, 17.079], [2.11, 9.26, 19.263], [2.2, 5.71, 23.295], [5.7, 4.466, 21.708], [3.95, 1.61, 23.717], [3.952, 9.668, 23.666], [2.192, 2.472, 19.046], [7.449, 1.612, 23.715], [9.198, 9.71, 21.706], [9.589, 2.209, 11.971], [5.737, 9.247, 19.613], [9.201, 4.46, 21.705], [0.45, 1.608, 23.721], [0.256, 9.254, 17.48], [0.734, 7.662, 16.118], [1.008, 3.384, 14.525], [9.2, 5.713, 23.289], [2.287, 4.414, 18.176], [0.451, 8.296, 22.188], [2.203, 4.459, 21.71], [7.824, 0.939, 16.632], [3.398, 1.986, 17.233], [10.17, 0.84, 16.811], [6.702, 3.679, 15.453], [9.427, 1.516, 14.897], [3.411, 0.404, 15.972], [0.611, 1.484, 13.757], [3.952, 7.48, 17.086], [10.389, 7.566, 14.308], [1.241, 0.366, 15.562], [2.731, 10.372, 11.394], [3.225, 4.305, 15.546], [7.372, 5.953, 16.813], [4.857, 3.436, 16.416], [7.233, 1.814, 14.718], [9.313, 8.328, 11.962], [7.371, 5.507, 19.158], [6.671, 7.619, 15.384], [3.094, 3.795, 13.251], [1.64, 0.627, 19.207], [2.826, 1.144, 13.848], [7.129, 10.153, 14.598], [0.732, 2.457, 17.293]]}, "structure_after_r2SCAN": {"cell_angstrom": [10.5, 10.5, 29.0], "elements": "O O O O Si O O Si O Si O Si O O O O O Si Si O O Si Si Si O Si O O O Si O O O Si Si O O O Si O Si O O Si O Si O O Si O O O O O Si O O O O O O Si O Si Si O O O Si O O Si O O Hf O O O O O Hf O Hf Hf O O O Hf Hf O Hf Hf O O Hf Hf O O O O O O O O O Hf O O Hf Hf O O O O O O O Hf O O O Hf Hf Hf O Hf Hf O O O Hf O O O Hf O O O Hf O Hf O Hf O O O Zr O O Zr Zr Zr O O O O La Zr Zr O O O La O O O O", "tags": "11101010110011101010101001111111010100000111000000000001100111001111000111221212221211212222211111112212122121221211212111211122221221122111212211111111111111111111111", "positions_angstrom": [[3.633, 5.344, 11.745], [7.754, 8.32, 9.683], [7.128, 1.901, 12.636], [5.884, 2.443, 5.551], [0.219, 2.747, 10.949], [0.564, 1.267, 5.466], [4.629, 9.144, 15.647], [8.22, 1.629, 8.351], [0.868, 6.594, 9.468], [4.325, 5.149, 10.325], [4.979, 0.571, 7.316], [3.121, 4.092, 7.734], [6.652, 8.229, 12.075], [0.737, 9.223, 9.897], [1.342, 8.157, 12.222], [8.508, 2.124, 5.311], [8.026, 10.39, 11.25], [9.2, 8.319, 5.928], [1.491, 8.036, 9.062], [8.0, 7.351, 5.322], [4.458, 9.858, 13.028], [5.835, 0.018, 8.569], [7.898, 8.778, 11.232], [1.862, 1.843, 8.828], [3.276, 1.653, 5.682], [4.46, 7.72, 9.115], [8.203, 2.071, 9.907], [3.268, 4.931, 9.105], [-0.031, 4.149, 10.214], [10.432, 7.468, 12.672], [5.594, 1.045, 9.835], [10.35, 6.02, 11.895], [7.012, 6.582, 7.599], [10.244, 5.75, 10.27], [3.934, 6.487, 6.22], [3.0, 8.097, 9.676], [9.583, 1.3, 7.548], [5.411, 6.386, 5.526], [4.66, 1.943, 6.5], [0.157, 7.94, 5.279], [6.974, 6.236, 5.998], [0.289, -0.008, 12.348], [3.185, 2.027, 9.701], [8.123, 1.476, 11.436], [1.915, 0.639, 7.736], [9.534, 1.0, 5.944], [1.792, 3.168, 7.866], [2.84, 7.321, 5.361], [8.152, 7.243, 8.559], [7.395, 0.229, 8.163], [2.162, 9.77, 5.475], [4.149, 7.168, 7.662], [7.429, 4.682, 5.679], [3.195, 5.057, 6.446], [1.643, 8.293, 5.858], [4.298, 1.866, 11.979], [5.16, 6.515, 9.962], [9.048, 9.944, 5.677], [7.467, 2.858, 7.593], [8.864, 6.067, 9.466], [5.176, 3.719, 10.363], [3.52, 0.516, 12.526], [4.41, 3.12, 7.59], [1.981, 0.748, 6.091], [4.621, 2.195, 10.394], [0.577, 1.691, 9.777], [5.365, 9.052, 8.988], [1.413, 2.68, 12.009], [7.337, 3.072, 5.985], [9.196, 7.953, 7.531], [1.437, 8.235, 7.455], [1.224, 9.577, 11.42], [3.609, 8.548, 19.934], [0.164, 8.324, 19.945], [1.925, 0.312, 23.151], [0.173, 6.71, 23.575], [-0.034, 5.668, 16.375], [1.929, 9.558, 21.567], [5.984, 0.064, 18.284], [5.426, 9.566, 21.563], [8.924, 0.313, 23.149], [5.426, 7.039, 21.764], [9.002, 8.999, 19.066], [5.425, 0.316, 23.147], [7.32, 2.854, 20.019], [8.11, 8.301, 17.336], [5.425, 1.789, 21.757], [6.596, 9.333, 16.526], [7.177, 8.152, 22.047], [7.176, 4.27, 23.52], [5.425, 5.565, 23.152], [0.177, 2.898, 22.049], [3.677, 4.269, 23.524], [0.244, 3.096, 19.902], [5.768, 8.608, 13.775], [7.29, 1.808, 18.332], [5.602, 2.949, 18.082], [5.518, 7.974, 17.839], [1.941, 7.108, 18.148], [-0.219, 5.727, 19.346], [0.176, 4.268, 23.52], [8.926, 7.034, 21.754], [8.509, 3.295, 17.73], [7.179, 6.712, 23.574], [7.246, 8.394, 19.944], [7.176, 2.902, 22.046], [1.926, 7.031, 21.761], [2.455, 7.191, 15.538], [3.674, 8.15, 22.051], [8.965, 4.278, 19.465], [7.176, 9.52, 23.522], [0.174, 9.518, 23.518], [5.017, 1.421, 15.329], [1.926, 1.781, 21.759], [2.95, 9.363, 17.407], [3.8, 5.824, 19.662], [3.674, 6.711, 23.579], [5.236, 4.518, 19.425], [8.927, 1.784, 21.759], [8.928, 0.431, 18.681], [3.617, 3.0, 19.919], [1.78, 5.541, 19.599], [3.675, 2.902, 22.049], [1.12, 4.053, 16.232], [4.9, 5.343, 17.2], [1.831, 9.128, 19.117], [1.925, 5.562, 23.152], [5.425, 4.317, 21.565], [3.675, 1.461, 23.575], [3.677, 9.52, 23.524], [1.935, 2.34, 18.926], [7.174, 1.463, 23.572], [8.923, 9.562, 21.564], [9.526, 2.204, 11.951], [5.464, 9.115, 19.476], [8.926, 4.311, 21.563], [0.176, 1.459, 23.578], [0.054, 9.112, 17.409], [0.615, 7.504, 16.125], [0.829, 3.331, 14.423], [8.925, 5.564, 23.146], [2.023, 4.292, 18.1], [0.176, 8.148, 22.046], [1.928, 4.31, 21.568], [7.671, 0.744, 16.53], [3.164, 1.839, 17.136], [9.991, 0.696, 16.745], [6.507, 3.518, 15.388], [9.274, 1.407, 14.833], [3.238, 0.247, 15.884], [0.483, 1.416, 13.726], [3.741, 7.287, 17.059], [10.322, 7.509, 14.28], [1.087, 0.248, 15.491], [2.626, 10.394, 11.341], [3.056, 4.177, 15.498], [7.209, 5.776, 16.729], [4.664, 3.24, 16.35], [7.083, 1.653, 14.661], [9.228, 8.251, 11.948], [7.12, 5.335, 19.067], [6.434, 7.414, 15.286], [2.941, 3.832, 13.187], [1.36, 0.491, 19.01], [2.694, 1.111, 13.811], [6.937, 9.975, 14.511], [0.504, 2.363, 17.175]]}, "run_times": ["melt and quench of 2 cells with the learned potential PET-MAD, 64 runs (167 atoms): 2,457 to 5,868 s each on 4 vCPUs (AMD EPYC, Intel Xeon).", "r²SCAN relaxation, 128 runs (167 atoms): 83 to 925 s each on 16 vCPUs (AMD EPYC, Intel Xeon).", "HSE06 single point, 4 runs (167 atoms): 431 to 597 s each on 16 vCPUs (AMD EPYC)."]}